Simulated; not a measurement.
{"formula": "YAu2Zn3", "space_group": "C2/m", "property": "Mössbauer parameters", "of": {"nucleus": "197Au"}, "method": {"name": "r²SCAN", "program": "dft", "known_error": "Those of linear gold(I) were 11 to 38% too small, and those of square-planar gold(III) up to 1.9 mm/s off, most of all where the measured one is near zero."}, "notes": ["Spin–orbit coupling is left out, which can move the gradients at and beside Au. In our tests it moved some heavy elements' by next to nothing, and Bi's in Bi₂Se₃ by over half.", "The line was fitted to shifts from −1.47 to +2.45 mm/s, so one outside that range may be further off."], "structure": {"cell": {"a": 13.858, "b": 4.176, "c": 8.473, "beta": 117.27}, "sites": [["Y", "4i", 0.1383, 0, 0.0179], ["Au", "4i", 0.2169, 0, 0.732], ["Au", "4i", 0.4532, 0, 0.8146], ["Zn", "4i", 0.0527, 0, 0.3894], ["Zn", "4i", 0.2966, 0, 0.4842], ["Zn", "4i", 0.4081, 0, 0.3107]], "relaxed_in": "r²SCAN", "starting_structure": "a calculated one from the Alexandria database"}, "values": {"sites": {"Au1": {"isomer_shift_mm_per_s": null, "quadrupole_splitting_mm_per_s": -1.14, "Vzz_1e21_V_per_m2": -10.3, "asymmetry": 0.51, "Vzz_axis": "at 86° to its shortest bond (to Zn)"}, "Au2": {"isomer_shift_mm_per_s": null, "quadrupole_splitting_mm_per_s": -1.23, "Vzz_1e21_V_per_m2": -11.6, "asymmetry": 0.13, "Vzz_axis": "along c"}}}, "ground_state": {"method": "r²SCAN", "program": "dft", "energy_above_hull_meV_per_atom": 53, "magnetic_order": "none"}, "notes_on_the_results": {"notes": ["The parameters are for atoms at rest. Velocities are for the γ ray of 77.3 keV. The splitting has the sign of eQVzz, for the ground level's tabulated quadrupole moment Q of +547 mb (Stone, IAEA, INDC(NDS)-0833, 2021). A site's number counts its element's sites in the structure's order.", "At Au1 the isomer shift comes out as +4.82 mm/s.", "At Au2 the isomer shift comes out as +4.26 mm/s.", "By Löwdin's projections in the DFT code, Au1's d orbitals hold 9.67 electrons, and dxy + dx²−y² − (dxz + dyz)/2 − dz² is +0.02, with z along the axis of Vzz; Au2's d orbitals hold 9.68 electrons, and dxy + dx²−y² − (dxz + dyz)/2 − dz² is 0.00, with z along the axis of Vzz. These counts move charge from anions to cations, so they compare only between sites with like neighbours, and to about 0.03 electron. A positive imbalance makes Vzz more positive, but uneven p orbitals, which aren't counted, often outweigh it.", "The isomer shift is against a source in Pt, from the density at the nucleus by a straight line that is fitted to the measured shifts of 12 sites. It misses those by nearly a fifth of their range, so the shift isn't given as a value.", "The remaining notes are on the crystal's structure and ground state.", "The crystal lies 53 meV per atom above another structure of this formula, one from OQMD in space group P6/mmm."]}, "run_times": {"this_property": ["r²SCAN single point with electric field gradients (12 atoms, 864 k-points): 76 s on 4 vCPUs (Intel Xeon).", "r²SCAN single point with electric field gradients on a coarser k-mesh as a check (12 atoms, 432 k-points): 53 s on 4 vCPUs (Intel Xeon).", "r²SCAN single point (12 atoms, 432 k-points): 40 s on 16 vCPUs (Intel Xeon).", "Together these used 19 vCPU-minutes."]}}